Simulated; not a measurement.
{"formula": "TiFeRuGe", "space_group": "F-43m", "property": "vacancy", "of": {"defect": "Ge vacancy", "ends_as": "Ru on Ge's site beside a vacancy of Ru", "charge": 0}, "method": {"name": "r²SCAN supercell, relaxed in a fixed cell", "program": "dft", "known_error": "In 25 pure metals the vacancy's energy was 0.3 eV from the measured one on average and up to 1.1 eV off, and five vacancies other than O's in compounds with a gap were 0.2 to 1.1 eV too low; no alloy or metallic compound was checked, and of magnetic compounds only two oxides, whose O vacancies were 0.3 and 0.9 eV too high."}, "notes": ["It is in a supercell of 64 atoms that repeats every 10.2 Å.", "In the compound the chemical potential of Ge is at most its element's, and wherever it is lower, the vacancy costs less by as much.", "This functional tends to spread holes that may really be localised, with a distortion and a deep level, and no starting structure was made to localise a single one.", "Only the neutral defect was calculated, though in a crystal with a gap a charged one may cost less.", "The remaining notes are on the crystal's structure and ground state.", "r²SCAN puts the magnetic metals Cr, Fe and Co too low in energy beside many of their compounds, so one that has been made can seem unstable, most of all where that element is among its competing phases.", "In an intermetallic compound, boride, carbide or silicide of a transition metal, the gap in r²SCAN can be too wide as well as too narrow."], "structure": {"cell": {"a": 5.907}, "sites": [["Ti", "4a", 0, 0, 0], ["Fe", "4c", 0.25, 0.25, 0.25], ["Ru", "4d", 0.75, 0.75, 0.75], ["Ge", "4b", 0.5, 0.5, 0.5]], "relaxed_in": "r²SCAN", "starting_structure": "a calculated one from the Open Quantum Materials Database"}, "values": {"formation_energy_with_its_atom_put_in_its_element_eV": 3.16, "the_same_with_no_atom_moved_eV": 4.48, "element_as": "Ge (space group Fd-3m)", "change_of_net_moment_muB": null}, "ground_state": {"method": "r²SCAN", "program": "dft", "energy_above_hull_meV_per_atom": 84, "magnetic_order": "none"}, "notes_on_the_results": {"notes": ["Relaxing moves the nearest atoms: 4 Fe by 0.04 Å inwards; 4 Ru by between 2.46 Å inwards and 0.01 Å outwards; 6 Ti by 0.02 Å inwards on average. One Ru atom moves into the empty site and leaves its own, so the defect is an antisite beside a vacancy of Ru. The distances that shorten by 0.4 Å or more, to under 3.6 Å, are 3 Ru–Ru from 4.18 to 2.61 Å, 3 Fe–Ru from 2.95 to 2.48 Å, 1 Fe–Ru from 5.12 to 2.61 Å and 3 Ru–Ti from 4.90 to 3.03 Å.", "It has a moment of 2.38 μB. This cell's electrons don't divide between the spins in whole numbers, as a lone defect's would, so its moment is unsure. The crystal's gap in r²SCAN is 0.40 eV, and the vacancy leaves 8.0 holes in the valence band or near it. Its filled levels lie in the valence band or near it, so any electrons that it frees lie that low, which doesn't rule out a deep donor. Electrons or holes crowd the band of so small a cell, and an estimate of that, 0.35 eV, has been taken off the energy. Even so, the vacancy's energy can lie 0.5 eV from a lone one's.", "A learned potential (PET-OMat) gave DFT its first guess. It also pushed the atoms around this vacancy to look for other minima, and the lowest that it reached in that way led DFT to the form that counts. Such a search can miss a still lower one. Also relaxed: the same site from its first guess, 0.04 eV higher (its largest move is Ru's 0.05 Å)."]}, "run_times": {"this_property": ["The learned potential PET-OMat, relaxations of a supercell with a vacancy (63 atoms, 1 defect position): 22 s on 16 vCPUs (Intel Xeon).", "r²SCAN relaxation in a fixed cell, 5 runs (3×3×3 k-mesh): from 18 s (63 atoms, 4 steps) to 97 s (63 atoms, spin-polarised, 5 steps) on 16 vCPUs, summing to 4.4 min.", "r²SCAN single point, 6 runs (63 atoms): from 29 s (4×4×4 k-mesh) to 3.1 min (3×3×3 k-mesh, spin-polarised) on 16 vCPUs, summing to 9.8 min.", "r²SCAN single point (4 atoms, 432 k-points): 7 s on 4 vCPUs (Intel Xeon).", "Together these used 3.9 vCPU-hours.", "Its runs, timed or not, include those on the perfect crystal, but not any shared ones behind its element's energy."]}}